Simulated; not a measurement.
{"material": "amorphous Zr₃₆Al₂₆Nb₂₃Y₁₅ oxide", "nominal_atomic_percent": {"Al": 8.93, "Nb": 7.9, "O": 65.64, "Y": 5.15, "Zr": 12.37}, "how_its_cells_were_made": "The learned potential PET-MAD-S 1.6 cooled 6 melts of about 100 atoms (starting temperature 3800 to 4400 K) at 84 to 97 K/ps, with its pressure corrected to DFT's, to 45% of their starting temperature, and then to 300 K in a few ps. VASP, in r²SCAN+rVV10 without spin, then relaxed each glass's atoms and volume at 0 K. Springs kept the hot anions from pairing. So fast a quench leaves more disorder than a real glass has, and the composition may really crystallise or unmix.", "cell": "Number 3 of 6. One cell's values scatter about the glass's.", "atoms_in_the_cell": {"Al": 9, "Nb": 8, "O": 65, "Y": 5, "Zr": 12}, "structure": {"method": "A learned potential's quench, last relaxed in r²SCAN+rVV10 by our DFT code.", "cubic_cell_side_angstrom": 10.703, "positions_angstrom": {"Al": [[10.38, 5.14, 7.66], [0.66, 2.69, 7.7], [9.64, 8.62, 5.68], [10.02, 5.06, 4.48], [8.32, 6.31, 9.79], [7.62, 3.53, 4.64], [4.84, 6.52, 6.77], [2.92, 4.57, 6.8], [1.93, 7.22, 5.41]], "Nb": [[7.79, 6.06, 6.46], [1.91, 4.62, 3.16], [2.39, 1.58, 4.94], [7.21, 10.53, 5.45], [9.24, 8.52, 1.02], [6.78, 7.27, 3.69], [0.15, 2.64, 1.61], [2.58, 2.94, 10.41]], "O": [[5.96, 6.56, 5.35], [5.78, 3.37, 4.66], [0.16, 8.81, 1.85], [5.54, 0.6, 5.39], [3.65, 1.69, 3.58], [4.57, 8.19, 7.47], [0.57, 6.26, 8.69], [7.87, 1.67, 5.24], [7.41, 4.93, 10.39], [1.13, 5.61, 4.6], [1.73, 10.12, 8.65], [4.96, 4.08, 1.0], [7.72, 7.95, 9.99], [3.73, 4.65, 3.38], [5.87, 1.03, 2.39], [1.94, 8.23, 6.93], [7.35, 4.29, 6.31], [6.84, 1.79, 10.66], [3.05, 10.64, 5.61], [10.06, 9.18, 10.0], [1.74, 7.86, 10.34], [2.14, 3.24, 1.68], [6.56, 10.08, 9.62], [1.69, 2.18, 8.99], [3.23, 2.96, 6.07], [10.4, 4.61, 2.66], [4.11, 9.6, 9.7], [1.14, 2.83, 3.85], [8.33, 10.11, 1.24], [9.25, 10.25, 5.13], [2.03, 6.03, 1.85], [9.6, 1.55, 2.74], [8.18, 7.69, 5.32], [6.59, 3.24, 8.52], [9.85, 3.48, 8.18], [4.62, 0.77, 7.87], [4.51, 4.84, 7.63], [1.0, 0.36, 4.08], [9.66, 6.44, 0.29], [3.21, 6.12, 6.04], [2.85, 8.13, 4.21], [0.35, 8.08, 4.85], [9.05, 2.91, 0.71], [9.73, 8.75, 7.45], [8.21, 5.42, 4.16], [7.35, 3.17, 2.77], [0.77, 1.18, 0.76], [8.28, 7.49, 2.35], [8.89, 1.05, 8.85], [0.7, 1.66, 6.3], [1.26, 4.3, 7.21], [6.77, 9.39, 4.02], [0.59, 3.88, 0.01], [9.81, 5.8, 6.11], [6.42, 6.6, 7.87], [2.88, 9.81, 2.19], [6.3, 5.78, 2.57], [5.25, 8.0, 2.79], [3.46, 1.23, 0.3], [8.78, 5.87, 8.2], [4.29, 2.86, 9.39], [9.47, 3.43, 4.91], [2.92, 4.87, 10.11], [5.07, 6.66, 10.35], [7.26, 9.77, 7.13]], "Y": [[4.63, 10.14, 3.51], [2.1, 10.08, 0.18], [8.31, 5.03, 1.84], [5.41, 2.64, 6.71], [4.34, 6.27, 1.73]], "Zr": [[8.45, 9.87, 8.83], [5.34, 4.6, 9.69], [5.66, 8.23, 9.25], [7.74, 1.37, 1.69], [3.33, 9.84, 7.51], [8.3, 2.87, 9.43], [10.0, 1.49, 4.77], [5.1, 0.88, 9.81], [0.73, 8.32, 8.53], [1.4, 9.22, 3.42], [5.17, 3.02, 2.82], [1.15, 5.91, 10.62]]}}, "density": {"method": "The volume that VASP's r²SCAN+rVV10 gave after the learned potential's quench.", "known_error": "It was 4% from the measured density (root mean square) in 45 oxide glasses and dense films.", "g_per_cm3": 4.83}, "thermal_conductivity": {"method": "Calculated by the harmonic theory of Allen and Feldman, in r²SCAN+rVV10 without spin, by our plane-wave PAW DFT code. That relaxed the cell's atoms again at its volume, to 0.003 eV/Å, and found its force constants by perturbation theory, at 500 eV and Γ. They were interpolated to 4×4×4 wavevectors, with the long-ranged forces of the Born charges. A mode's diffusivity sums its couplings to the others by the heat flux, and we gave that sum's delta function a Gaussian's standard deviation of 1.2 meV, which is four spacings of the lower half of the modes. The modes have Bose–Einstein statistics, and the structure is frozen at every temperature. Anharmonicity, the long free paths of sound waves, any electrons' heat and a film's interfaces are left out.", "known_error": "It usually reads low, and it failed its check on films. For about 55 bulk oxide glasses at room temperature, it gave a median 0.8 of the measured value, and 0.65 to 1.1 for eight in ten. About a quarter of those were measured as diffusivities, which we multiplied by our own heat capacities. For 19 oxide and nitride films the median was 0.8 too, but that range was 0.5 to 1.6, and it predicted the changes between one laboratory's films no better than assuming none. In–Zn and In–Ga–Zn oxides read 0.45 to 0.75, and no oxide of Hf or Zr could be checked. Other temperatures are nearly unchecked, and the cold values can be much lower still, as Si₃N₄'s was at 100 K.", "at_300_k_w_per_m_k": 1.02, "along_x_y_and_z_at_300_k_w_per_m_k": [1.09, 1.0, 0.969], "by_temperature_w_per_m_k": {"100 K": 0.468, "150 K": 0.677, "200 K": 0.831, "250 K": 0.941, "300 K": 1.02, "400 K": 1.12, "500 K": 1.18, "600 K": 1.21}}, "dielectric_response": {"method": "Perturbation theory in r²SCAN+rVV10 by our DFT code, on a shifted 2×2×2 mesh, with the ions' part from the harmonic modes at Γ. One soft mode can dominate that part in a cell.", "known_error": "These weren't themselves checked against measurements. In 356 oxide cells both constants were a median 2% above those of a method in VASP, whose static constant erred by about 25% against measured oxides. That one was 1.6 to 1.8 times too high for five of nine films with much La or Zr, and only 0.4 to 0.6 of the four highest measured constants, those of Nb₂O₅, SrTa₂O₆, LaLuO₃ and a bismuth borate.", "electronic_dielectric_constant": 4.22, "static_dielectric_constant": 18.1, "mean_born_charges_e": {"Al": 3.08, "Nb": 5.62, "O": -2.36, "Y": 4.06, "Zr": 5.06}}, "run_times": ["r²SCAN+rVV10 relaxation, perturbation theory with a field and Allen–Feldman sums in our DFT code (99 atoms): 516 s on 16 vCPUs (AMD EPYC)."]}